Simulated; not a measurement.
{"formula": "Co2MnV3(PO4)6", "space_group": "P1", "property": "orbital make-up of the electronic states", "method": {"name": "r²SCAN+U (U = 2.3 eV on Co, 1.7 eV on Mn and 1 eV on V), with Löwdin's projections of the states", "program": "our DFT code", "known_error": "In our tests on eleven compounds of Cr to Ni, VASP's U, which acts on other orbitals than our DFT code's, gave the d states 1 to 9 points more of the valence edge, in one made the lowest empty state another band's, and moved the d states' centre up by up to 0.4 eV and the anion's p down by up to 0.6 in the five where those were compared, while another choice of orbitals often changes a share by 10 to 60% of itself."}, "notes": ["Our DFT code projects the states on free atoms' orbitals, made orthogonal by Löwdin's method, and our own script averages over energy, so counts and shares are approximate.", "A shell's centre is the mean energy of the middle 80% of its filled states, over all its element's atoms, and its marks are the means around their 10% and 90% points. Its count includes its share of the bonds, so a formally empty shell has one too.", "What a shell has below the lowest energy that is counted, as in the 2s bands of N, O and F, is left out, so its count can be short.", "Energies are from the valence-band top, and states are counted down to −12 eV. A shell may have gaps between its marks, so its centre is a mean and needn't be a level. Weight in a distant band can pull a mark far out, and the centre too.", "The U lowers the filled states of the shell that it acts on and raises the empty ones, so these figures depend on its size.", "The shares of the highest filled and the lowest empty state are means over any states that are degenerate with them. Those within 0.3 eV can differ, since a flatter band nearby can outweigh that state.", "The rest of the states lies in shells that aren't named, such as most elements' outer s, or in no orbital, as between the atoms. Most metals' empty p shells aren't projected on, so their neighbours' counts and shares take in part of that weight.", "The remaining notes are on the crystal's structure and ground state.", "In our tests on oxides, the gap in r²SCAN with a U missed measured ones by 0.5 eV on average, and was about as often too wide as too narrow.", "r²SCAN+U can choose the wrong magnetic order, or give one to a crystal that really has none.", "With a U, an order of the d orbitals can distort a crystal far more than it really does."], "caution": "The crystal's structure or ground state is in some doubt; see the notes after the results.", "structure": {"cell": {"a": 8.311, "b": 8.4, "c": 8.49, "alpha": 119.35, "beta": 90.56, "gamma": 118.74}, "sites": [["Co", "1a", 0, 0, 0], ["Co", "1a", 0.4968, 0.9961, 0.5009], ["Mn", "1a", 0.136, 0.7107, 0.8572], ["V", "1a", 0.3552, 0.2866, 0.6453], ["V", "1a", 0.6421, 0.7105, 0.3591], ["V", "1a", 0.8567, 0.2788, 0.1417], ["P", "1a", 0.0462, 0.7899, 0.543], ["P", "1a", 0.2501, 0.5009, 0.0433], ["P", "1a", 0.4556, 0.2122, 0.2556], ["P", "1a", 0.5387, 0.7904, 0.7523], ["P", "1a", 0.7503, 0.5003, 0.9594], ["P", "1a", 0.9506, 0.2007, 0.4555], ["O", "1a", 0.0108, 0.576, 0.3842], ["O", "1a", 0.0541, 0.8206, 0.7394], ["O", "1a", 0.0888, 0.3149, 0.0538], ["O", "1a", 0.1163, 0.1794, 0.5051], ["O", "1a", 0.1884, 0.6272, 0.0096], ["O", "1a", 0.2465, 0.977, 0.5683], ["O", "1a", 0.2591, 0.0559, 0.1027], ["O", "1a", 0.3193, 0.3871, 0.8845], ["O", "1a", 0.3814, 0.8207, 0.8174], ["O", "1a", 0.4113, 0.6744, 0.2403], ["O", "1a", 0.4418, 0.1765, 0.4195], ["O", "1a", 0.4912, 0.5611, 0.6817], ["O", "1a", 0.5112, 0.4472, 0.3313], ["O", "1a", 0.5556, 0.8244, 0.587], ["O", "1a", 0.5857, 0.3271, 0.7636], ["O", "1a", 0.6126, 0.1827, 0.1878], ["O", "1a", 0.6831, 0.6138, 0.1207], ["O", "1a", 0.7373, 0.957, 0.909], ["O", "1a", 0.752, 0.0129, 0.4316], ["O", "1a", 0.8116, 0.3726, 0.989], ["O", "1a", 0.8868, 0.8221, 0.5044], ["O", "1a", 0.9108, 0.6857, 0.9468], ["O", "1a", 0.9452, 0.1659, 0.2593], ["O", "1a", 0.9783, 0.4112, 0.6077]], "relaxed_in": "r²SCAN+U (U = 2.3 eV on Co, 1.7 eV on Mn and 1 eV on V)", "starting_structure": "a calculated one from the Materials Project"}, "values": {"filled_shells": {"Co 3d": {"electrons_per_atom": 7.1, "centre_eV": -4.08, "lower_mark_eV": -6.7, "upper_mark_eV": -2.0}, "Mn 3d": {"electrons_per_atom": 4.8, "centre_eV": -4.55, "lower_mark_eV": -7.6, "upper_mark_eV": -1.6}, "V 3d": {"electrons_per_atom": 3.0, "centre_eV": -3.83, "lower_mark_eV": -8.3, "upper_mark_eV": -0.2}, "P 3p": {"electrons_per_atom": 1.0, "centre_eV": -6.92, "lower_mark_eV": -8.3, "upper_mark_eV": -3.9}, "O 2p": {"electrons_per_atom": 5.0, "centre_eV": -4.73, "lower_mark_eV": -8.4, "upper_mark_eV": -2.2}}, "shares_within_0.3_eV_of_the_valence_band_top_percent": {"V 3d": 74, "O 2p": 22, "P 3p": 1, "the rest": 3}, "shares_within_0.3_eV_of_the_conduction_band_bottom_percent": {"V 3d": 68, "O 2p": 21, "Mn 3d": 6, "P 3p": 1, "the rest": 4}, "shares_of_the_highest_filled_state_percent": {"V 3d": 72, "O 2p": 24, "P 3p": 1, "the rest": 2}, "shares_of_the_lowest_empty_state_percent": {"V 3d": 66, "O 2p": 18, "Mn 3d": 10, "P 3p": 1, "the rest": 4}, "other_spins_edge_below_the_valence_band_top_eV": 1.66, "other_spins_edge_above_the_conduction_band_bottom_eV": 0.95, "top_and_bottom_have_opposite_spins": false}, "ground_state": {"method": "r²SCAN+U", "program": "our DFT code", "energy_above_hull_meV_per_atom": 28, "magnetic_order": "ferromagnetic", "kind_of_order_is_decided_in_this_method": false}, "notes_on_the_results": {"notes": ["The remaining notes are on the crystal's structure and ground state.", "The crystal's relaxation began in space group R3 with 36 atoms in the primitive cell, and didn't keep that symmetry.", "The magnetic order is undecided, since the lowest states are too close to rank with confidence.", "The gap depends on the order: in r²SCAN+U and on the same k-points, another state, with opposed spins and no net moment, has a gap that is 0.09 eV wider.", "The electrons with a U may settle in several states, and this is the lowest that a search found in this cell."]}, "run_times": {"this_property": ["Our DFT code, r²SCAN+U single point with density of states (36 atoms, 100 k-points, 576-point k-mesh for the density of states, spin-polarised): 12 min on 16 vCPUs (AMD EPYC)."]}}